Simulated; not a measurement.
{"formula": "K2ZnGeO4", "space_group": "Pca2_1", "property": "spin–orbit splittings at the band edges", "method": {"name": "r²SCAN with spin–orbit coupling", "program": "dft", "known_error": "In our tests on 11 semiconductors with no atom heavier than tellurium, r²SCAN's split-off energies were typically 5% under the measured ones (in Carrier and Wei, arXiv:cond-mat/0403409), while its gaps are usually too narrow, and its spin splittings have had only one test against measurement (Sakano et al., arXiv:1205.3005)."}, "notes": ["The bands, and so the gap, were made self-consistent with spin–orbit coupling, with no atom moved.", "Coordinates of k are in the reciprocal axes of the conventional cell.", "The remaining notes are on the crystal's structure and ground state.", "The gap in r²SCAN is typically 20 to 30% too narrow, by our tests."], "structure": {"cell": {"a": 11.063, "b": 5.513, "c": 15.9}, "sites": [["K", "4a", 0.0171, 0.0078, 0], ["K", "4a", 0.0191, 0.5052, 0.3776], ["K", "4a", 0.2321, 0.0542, 0.6238], ["K", "4a", 0.2356, 0.5541, 0.7573], ["Zn", "4a", 0.0092, 0.0111, 0.2504], ["Zn", "4a", 0.2391, 0.5379, 0.5038], ["Ge", "4a", 0.009, 0.5132, 0.1283], ["Ge", "4a", 0.235, 0.0351, 0.8741], ["O", "4a", 0.0151, 0.7972, 0.6482], ["O", "4a", 0.0272, 0.3253, 0.7207], ["O", "4a", 0.084, 0.4025, 0.5431], ["O", "4a", 0.0988, 0.8957, 0.8424], ["O", "4a", 0.1604, 0.584, 0.1028], ["O", "4a", 0.1751, 0.0842, 0.2846], ["O", "4a", 0.195, 0.8434, 0.448], ["O", "4a", 0.1965, 0.3152, 0.92]], "relaxed_in": "r²SCAN", "starting_structure": "a calculated one from the Materials Project"}, "values": {"r²SCAN_gap_without_the_coupling_eV": 3.63, "r²SCAN_gap_with_the_coupling_eV": 3.63, "valence_top_at": "zone-boundary point k = (0, 0.5, 0)", "conduction_bottom_at": "Γ", "valence_spin_splitting_meV": 0, "valence_spin_splitting_coefficient_α_eV_Å": "under 0.05", "conduction_spin_splitting_meV": 0, "conduction_spin_splitting_coefficient_α_eV_Å": "under 0.05"}, "ground_state": {"method": "r²SCAN", "program": "dft", "energy_above_hull_meV_per_atom": 0, "magnetic_order": "none"}, "notes_on_the_results": {"notes": ["Without the coupling, neither edge is a threefold level that lies clear of the other bands, so no split-off energy is given.", "Spins at the valence edge: the band's two branches lie within 1 meV of each other. Near the zone-boundary point k = (0, 0.5, 0) they have no splitting that is linear in k, or one with a coefficient under 0.05 eV Å. The fit gives about 0.015, which is too small to be resolved here.", "Spins at the conduction edge: the band's two branches lie within 1 meV of each other. Near Γ they have no splitting that is linear in k, or one with a coefficient under 0.05 eV Å."]}, "run_times": {"this_property": ["r²SCAN+SOC single point with band energies (64 atoms, 8 k-points, with a search for the band edges over many further k-points): 8.6 min on 16 vCPUs (AMD EPYC)."]}}